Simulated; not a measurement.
{"formula": "Am6ZrO12", "space_group": "R-3", "property": "Bader charges", "method": {"name": "r²SCAN, with Bader's analysis of the density", "program": "our DFT code", "known_error": "In our tests on over 100 crystals, our DFT code's and VASP's mean charges of an element differed by 0.01 e in the median, and by about 0.3 e at most, in perchlorates, where our DFT code's match a calculation with all the electrons."}, "notes": ["Sites are numbered by element in the order of the structure's list, and are given only where an element's atoms differ by 0.05 e or more.", "A Bader charge is not an oxidation state: in a salt it's usually smaller, and in an alloy it also counts how the atoms share the space.", "Our own script averages the atoms' charges, and gives any maximum of the density on a bond between two like atoms of a non-metal or metalloid to those atoms.", "Electrons between the atoms, as in an electride, count as an atom's unless the density has a maximum there.", "The values leave out spin–orbit coupling.", "The remaining notes are on the crystal's structure and ground state.", "Nearly all the compounds of Am from which the hull is built are copies of like elements' compounds, so a missing competing phase is likelier than usual.", "A partly filled 5f shell has several states in r²SCAN, and a calculation can end in one that is up to 0.1 eV per atom above the lowest, with another gap and another ranking of the magnetic orders. In our tests against measurement, r²SCAN bound trivalent americium too weakly, by about 0.8 eV for each Am atom, and tetravalent by 0.4. So it can make americium divalent where it really isn't.", "r²SCAN can give a metal moments that are too large, or that the real one lacks, and can choose the wrong order."], "caution": "The crystal's structure or ground state is in some doubt; see the notes after the results.", "values": {"mean_charges_e": {"Am": 2.17, "Zr": 2.66, "O": -1.31}, "charges_of_unlike_sites_e": {"O1": -1.27, "O2": -1.34}, "mean_basin_volumes_Å3": {"Am": 17.1, "Zr": 10.4, "O": 13.7}}, "structure": {"cell": {"a": 10.035, "c": 9.548}, "sites": [["Am", "18f", 0.0489, 0.2572, 0.6555], ["Zr", "3a", 0, 0, 0], ["O", "18f", 0.0336, 0.2246, 0.401], ["O", "18f", 0.0403, 0.2007, 0.8917]], "relaxed_in": "r²SCAN", "starting_structure": "a guess, made by putting other elements into another crystal's structure, with its cell estimated from like compounds, by learned potentials and a fit to DFT's volumes"}, "ground_state": {"method": "r²SCAN", "program": "our DFT code", "energy_above_hull_meV_per_atom": 0, "magnetic_order": "ferromagnetic"}, "notes_on_the_results": {"notes": ["The remaining notes are on the crystal's structure and ground state.", "The ground state's moments on americium are the spins alone, without the orbital moments that spin–orbit coupling brings. The real moments on americium, and their order, may be quite different, or they may vanish.", "r²SCAN puts the filled 5f levels of americium too high and the empty ones too low, which can close a gap, and then makes its magnetic order unreliable. Such salts are usually insulators, so the real crystal may well have a gap."]}, "run_times": {"this_property": ["Our DFT code, r²SCAN single point with Bader charges (19 atoms, 324 k-points, spin-polarised): 1.8 min on 16 vCPUs (Intel Xeon)."]}}